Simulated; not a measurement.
{"title": "Cl* + H* → HCl(g), at the two atoms of one dimer (Si–Cl and Si–H) on Si(001)-2×1, strained by +3.0% in its plane", "sort": "recombinative desorption", "process": "epitaxy on Si from the vapour, or its doping, pretreatment or contamination", "equation": "Cl* + H* → HCl(g)", "surface": "Si(001)-2×1, strained by +3.0% in its plane: rows of dimers, eight to a cell. It is clean but for the reacting site. The site is the two atoms of one dimer (Si and Si), of which the first bears Cl and the second H. In the equation, * marks a group on the surface.", "series": [{"series": "recombinative desorption, as the strain changes (reaction: Cl* + H* → HCl(g); crystal: Si; face: (001)-2×1; cover of the other sites: none; at the two atoms of one dimer (Si–Cl and Si–H))", "what_changes": "the strain", "here": "strained by +3.0% in its plane"}, {"series": "recombinative desorption, as the reaction changes (crystal: Si; face: (001)-2×1; cover of the other sites: none; site: the two atoms of one dimer; strain: strained by +3.0% in its plane)", "what_changes": "the reaction", "here": "Cl* + H* → HCl(g), at the two atoms of one dimer (Si–Cl and Si–H)"}, {"series": "recombinative desorption, as the cover of the other sites changes (reaction: Cl* + H* → HCl(g); crystal: Si; face: (001)-2×1; strain: strained by +3.0% in its plane; at the two atoms of one dimer (Si–Cl and Si–H))", "what_changes": "the cover of the other sites", "here": "none"}, {"series": "recombinative desorption, as the site changes (reaction: Cl* + H* → HCl(g); crystal: Si; face: (001)-2×1; cover of the other sites: none; strain: strained by +3.0% in its plane)", "what_changes": "the site", "here": "at the two atoms of one dimer (Si–Cl and Si–H)"}], "method": {"slab": "The slab has 7 atomic layers, and was built, before its strain, at the bulk's r²SCAN+rVV10 lattice constants. Its lowest two layers are held, as is the underside's ending of H. The top's reconstruction and cover were chosen, and weren't tested against others. For this record DFT relaxed all but the 64 held atoms of the slab's 146 (Si₁₁₂H₃₃Cl), in a periodic cell of 15.84 by 15.84 Å at 90° (2.51 nm²) that is 25 Å high.", "dft": "Plane-wave PAW DFT in our DFT code, with a cutoff of 510 eV (around which the plane waves fade out), the single k-point (0.25, 0.25), Gaussian smearing of 0.02 eV and a dipole correction. Each gas is one molecule in a box, at the same cutoff. Structures were converged on r²SCAN+rVV10's own forces, to 0.03 eV/Å unless a doubt says otherwise, by our optimiser, in which a learned potential only chooses the next point. Each energy is then a single point with a search for lower electronic states, magnetic ones included. The values in HSE06-D3(BJ), rev-vdW-DF2 and RPBE are such single points on r²SCAN+rVV10's structures, and not those methods' own minima or saddles. RPBE has no dispersion term, so can put a state that dispersion binds, as it does a large adsorbed molecule, far too high.", "search": "Paths were searched with the potential PET-MAD (PET-MAD-S 1.6, learned from r²SCAN without spin), with D3(BJ) added. From 3 choices of reacting atoms it relaxed 95 poses with the bonds half made, tried to climb from 3 of them to saddles, and drove the bonds from 26 other starts, and found 7 paths, repeats included. 2 of the lowest paths were then tried in DFT. The record gives one that runs downhill from the gas if there is one, and otherwise the lowest, preferring those without side reactions. A lower path, or another reaction altogether, may exist.", "zero_point_terms": "They are harmonic, from the vibrations of 8 atoms at and around the reacting bonds, with all the others held. Each is for r²SCAN+rVV10's own states, and needn't suit a method whose value is between others."}, "known_errors": ["This sort of step missed our check against measurements. Against 6 measured barriers to the desorption of H₂ from Si, Ge and diamond, and of HCl and HBr from Ge, with zero-point terms added and the lowest of our mechanisms for each, r²SCAN+rVV10 was off by 0.33 eV on average (15% of their mean size), and too high in 4. On the same structures the error was 0.34 eV (15%) in HSE06-D3(BJ), 0.43 eV (19%) in rev-vdW-DF2, 0.49 eV (21%) in RPBE. Of 8 differences over 0.3 eV between those cases, r²SCAN+rVV10 had the right sign in 8, and was off by 0.63 eV (39%) on average. Most of the references rest on desorption peaks with an assumed prefactor, and are uncertain by about 15%. The largest misses, on diamond, are each for one mechanism. ", "In 94 random steps of this kind, a second search with two to four times the tries found a path more than 0.1 eV lower, or one with no barrier, in 6, where barriers averaged 1.0 eV. Six slower ones hadn't ended, and neither search can find a mechanism that wasn't among its routes.", "On our structures, mostly of non-metals, VASP's single points repeated 133 of r²SCAN+rVV10's barriers to 0.008 eV on average (1% of their mean size), and 159 reaction energies to 0.012 eV (1%). A finer k-mesh moved such values by under 0.01 eV on average (under 1%), and by 0.17 eV at most.", "Energies are electronic ones, extrapolated to no smearing, with no zero-point, thermal or entropy terms and no spin–orbit coupling. They hold for this slab and coverage, and the slab's size wasn't varied for this case."], "doubts": ["Some of these results are doubtful; see the notes after them."], "reacting_bonds": {"site_and_mechanism": "the two groups join and leave", "bonds_to_form": ["Cl146–H145"], "bonds_to_break": ["Si12–H145"], "pairs_that_the_search_drew_together": ["Si11–H145"], "bonds_free_to_break_or_stay": ["Si11–Cl146"]}, "outcome": "No saddle was found. The atoms were dragged into the product's bonding, and fell out of it when they were let go. So as far as it was followed, the step needs only the rise to the products apart. The rest of the way to the gas wasn't calculated.", "values": [{"quantity": "rise with no saddle", "definition": "The energy of the products apart less that of the surface before the step. r²SCAN+rVV10 found no saddle on the way. The other methods didn't test for one.", "eV": {"r²SCAN+rVV10": 2.94, "HSE06-D3(BJ)": 2.92, "rev-vdW-DF2": 2.79, "RPBE": 2.49}, "agreement": "The slab's 3 methods with dispersion span 0.15 eV, or 5% of r²SCAN+rVV10's value.", "zero_point_term_to_add_eV": {"r²SCAN+rVV10": -0.08}}, {"quantity": "reaction energy", "definition": "The energy of the products apart less that of the surface before the step. It's negative where the step releases energy. The surface after is the lowest of 3 relaxed forms.", "eV": {"r²SCAN+rVV10": 2.94, "HSE06-D3(BJ)": 2.92, "rev-vdW-DF2": 2.79, "RPBE": 2.49}, "agreement": "The slab's 3 methods with dispersion agree on the sign, and span 0.15 eV, or 5% of r²SCAN+rVV10's value. RPBE, without dispersion, has the same sign as r²SCAN+rVV10.", "zero_point_term_to_add_eV": {"r²SCAN+rVV10": -0.08}}], "notes": ["HSE06-D3(BJ)'s values are less sure, since the program warned of the surface after the step (dispersion reference change)."], "states": {"about": "All of these are r²SCAN+rVV10's, unless a key names another method. An atom's number is its place in the cell, and a bonded neighbour is any atom within about 1.3 times the sum of the covalent radii, which at a saddle can be a mere contact. Energies count from the surface before the step, with any arriving gas far away. Stiff vibrations are the harmonic ones above 1300 cm⁻¹, of the atoms around the reacting bonds alone. Bader's charges are left out where their basins were doubtful, and on a slab with covalent bonds between like atoms, where their signs can mislead. Löwdin's are on another scale, and are too positive by the electrons that their orbitals miss, as their mean shows. Atoms' moments are Hirshfeld's. A slab's gap and edges are those of the whole thin slab at its k-points, surface states and underside included, so they aren't the material's own. Those points omit Γ, so they can overstate even the slab's gap, and serve only to compare states. Where a molecule has no bound empty level, its LUMO is a state of its box. The dipole is the whole cell's, and is positive where its positive end is on top.", "in_order": [{"state": "the surface before the step", "is": "a minimum", "energy_eV": 0.0, "lengths_Å": {"Cl146–H145": 3.63, "Si12–H145": 1.49, "Si11–H145": 3.25, "Si11–Cl146": 2.08}, "stiff_vibrations_per_cm": [2172], "bonded_neighbours_Å": {"Si11": "Cl146 2.08, Si27 2.39, Si23 2.39, Si12 2.42", "Si12": "H145 1.49, Si28 2.38, Si24 2.38, Si11 2.42", "H145": "Si12 1.49", "Cl146": "Si11 2.08"}, "loewdin_charges_e": {"Si11": 0.37, "Si12": 0.16, "H145": -0.03, "Cl146": -0.23, "mean of all atoms": 0.04}, "gap_eV": {"r²SCAN+rVV10": 0.34, "HSE06-D3(BJ)": 0.69}, "band_edges_from_the_vacuum_eV": {"r²SCAN+rVV10": {"highest_filled": -5.25, "lowest_empty": -4.91}, "HSE06-D3(BJ)": {"highest_filled": -5.41, "lowest_empty": -4.72}}, "dipole_e_Å": -0.39}, {"state": "the path's start", "is": "a minimum", "energy_eV": 0.0, "lengths_Å": {"Cl146–H145": 3.67, "Si12–H145": 1.49, "Si11–H145": 3.26, "Si11–Cl146": 2.08}}, {"state": "the path's end", "is": "no minimum, but the point to which the atoms were dragged", "energy_eV": 2.85, "lengths_Å": {"Cl146–H145": 1.28, "Si12–H145": 3.81, "Si11–H145": 3.96, "Si11–Cl146": 4.0}}, {"state": "the surface after the step", "is": "a minimum", "bonded_neighbours_Å": {"Si11": "Si12 2.30, Si27 2.35, Si23 2.35", "Si12": "Si11 2.30, Si28 2.36, Si24 2.36"}, "loewdin_charges_e": {"Si11": 0.08, "Si12": 0.03, "mean of all atoms": 0.04}, "moments_muB": {"cell": 0.0, "Si12": 0.43, "Si11": -0.32}, "gap_eV": {"r²SCAN+rVV10": 0.27, "HSE06-D3(BJ)": 0.53}, "band_edges_from_the_vacuum_eV": {"r²SCAN+rVV10": {"highest_filled": -5.11, "lowest_empty": -4.85}, "HSE06-D3(BJ)": {"highest_filled": -5.2, "lowest_empty": -4.66}}, "dipole_e_Å": -0.28}, {"state": "the leaving gas", "is": "a molecule of HCl", "lengths_Å": {"Cl146–H145": 1.28}, "stiff_vibrations_per_cm": [2972], "bonded_neighbours_Å": {"H145": "Cl146 1.28", "Cl146": "H145 1.28"}, "loewdin_charges_e": {"H145": 0.28, "Cl146": -0.19, "mean of all atoms": 0.05}, "homo_lumo_gap_eV": {"r²SCAN+rVV10": 7.77, "HSE06-D3(BJ)": 8.29}}]}, "structures": {"about": "Positions in Å of the reacting groups and the atoms that hold them, with the vacuum along +z. The slab is periodic in its plane, so two bonded atoms may be printed a cell apart. The minima and saddles are r²SCAN+rVV10's.", "the path's start": "Si11 8.63 7.92 14.75; Si12 11.06 7.92 14.80; Si23 8.05 5.90 13.61; Si24 11.76 5.99 13.59; Si27 8.05 9.93 13.61; Si28 11.76 9.85 13.60; H145 11.55 7.92 16.20; Cl146 7.92 7.92 16.70", "the surface after the step": "Si11 8.73 7.92 14.44; Si12 11.02 7.92 14.63; Si23 8.02 5.84 13.62; Si24 11.77 5.94 13.59; Si27 8.03 10.00 13.62; Si28 11.77 9.89 13.59"}, "notes_on_the_results": {"doubts": ["In at least one state a bare dimer is flat, with opposed spins, where the clean face's are buckled. "]}, "run_times": ["relaxations with the learned potential PET-MAD and D3(BJ) (146 atoms): 35 s on 8 vCPUs (Intel Xeon).", "r²SCAN+rVV10 relaxation in our DFT code, with the learned potential PET-MAD choosing the steps, 6 runs (144 to 146 atoms): 65 to 163 s each on 16 vCPUs (AMD EPYC, Intel Xeon).", "r²SCAN+rVV10 single point in our DFT code, with a search for lower electronic states, 9 runs (144 to 146 atoms): 216 to 697 s each on 16 vCPUs (AMD EPYC, AMD EPYC 9755, Intel Xeon).", "search for the step's paths with the learned potential PET-MAD and D3(BJ) (146 atoms): 7,018 s on 16 vCPUs (AMD EPYC).", "r²SCAN+rVV10 search for saddles and their ends in our DFT code, with the learned potential PET-MAD choosing the steps (146 atoms): 13,905 s on 16 vCPUs (AMD EPYC).", "r²SCAN+rVV10 relaxation of a molecule in our DFT code, with the learned potential PET-MAD choosing the steps (2 atoms): 22 s on 8 vCPUs (AMD EPYC 9755).", "r²SCAN+rVV10 single point of a molecule in our DFT code, with a search for lower electronic states (2 atoms): 32 s on 8 vCPUs (AMD EPYC 9755).", "rev-vdW-DF2 single point of a molecule in our DFT code, with a search for lower electronic states (2 atoms): 20 s on 8 vCPUs (AMD EPYC 9755).", "RPBE single point of a molecule in our DFT code, with a search for lower electronic states (2 atoms): 8 s on 8 vCPUs (AMD EPYC 9755).", "HSE06-D3(BJ) single point of a molecule in our DFT code, with a search for lower electronic states (2 atoms): 16 s on 8 vCPUs (AMD EPYC 9755).", "rev-vdW-DF2 single point in our DFT code, with a search for lower electronic states, 2 runs (144 to 146 atoms): 137 to 199 s each on 16 vCPUs (AMD EPYC).", "RPBE single point in our DFT code, with a search for lower electronic states, 2 runs (144 to 146 atoms): 144 to 277 s each on 16 vCPUs (AMD EPYC, Intel Xeon).", "HSE06-D3(BJ) single point in our DFT code, with a search for lower electronic states, 2 runs (144 to 146 atoms): 897 to 1,782 s each on 16 vCPUs (AMD EPYC, AMD EPYC 9755).", "r²SCAN+rVV10 force constants by finite differences in our DFT code, 2 runs (144 to 146 atoms): 1,222 to 2,111 s each on 16 vCPUs (AMD EPYC, Intel Xeon).", "r²SCAN+rVV10 force constants by finite differences in our DFT code (2 atoms): 39 s on 8 vCPUs (AMD EPYC 9755)."]}